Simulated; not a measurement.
{"formula": "RbNa2ZrF8", "space_group": "P2/m", "property": "altermagnetism and spin splitting", "method": {"name": "r²SCAN", "program": "dft", "known_error": "Its classing of a given order agreed with a second analysis for all 137 antiferromagnets in our tests, so it is as sure as the calculated order and structure."}, "notes": ["The remaining notes are on the crystal's structure and ground state.", "Where the moments lie on non-metals, the gap in r²SCAN can be far narrower than a hybrid functional's.", "r²SCAN can choose the wrong magnetic order, or give one to a crystal that really has none."], "structure": {"cell": {"a": 5.011, "b": 7.798, "c": 5.082, "beta": 90.29}, "sites": [["Rb", "1a", 0, 0, 0], ["Na", "2l", 0.5, 0.2787, 0.5], ["Zr", "1b", 0, 0.5, 0], ["F", "2m", 0.3088, 0, 0.4636], ["F", "2n", 0.2543, 0.5, 0.3104], ["F", "4o", 0.218, 0.3114, 0.8358]], "relaxed_in": "r²SCAN", "starting_structure": "a calculated one from the Alexandria database"}, "values": {"is_altermagnet": false, "largest_spin_moment_within_a_sphere_μB": 0.48}, "ground_state": {"method": "r²SCAN", "program": "dft", "energy_above_hull_meV_per_atom": 40, "magnetic_order": "antiferromagnetic"}, "notes_on_the_results": {"notes": ["In the calculated order, spins are parallel out to 1.95 Å, and opposed in all of the F1–F1 pairs at 3.12 Å. An element's sites are numbered as they come in the structure. The real crystal's pattern can be another.", "It isn't an altermagnet, since a translation takes one spin's atoms to the other's, which makes the two spins' bands the same at every k-point. None of the orders that were searched is one.", "The remaining notes are on the crystal's structure and ground state.", "The crystal's relaxation began in space group P-1 with 12 atoms in the primitive cell, and ended within 0.03 Å of the higher symmetry of space group P2/m."]}}